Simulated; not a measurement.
{"formula": "KHf(CO3)(PO4)", "space_group": "P2_1", "property": "relaxed structure and formation energy", "method": {"name": "r²SCAN", "program": "dft", "known_error": "On oxides and halides in our tests, it missed measured formation enthalpies by 0.07 eV per atom and volumes by 1% on average. Its competing phases and elements may have used any of our builds. Put on one zero, their energies agreed within 0.13 meV per atom in nine of ten, but about one magnetic run in fifty ended in another state."}, "notes": ["The values with spin–orbit coupling rest on a further run, with no atom moved. All the others leave it out.", "The hull is built from a list of measured and predicted phases of these elements, in the same method. Most of those were relaxed by a learned potential and then loosely by DFT, which in a few left the potential's cell as it was.", "In our tests the cohesive energies of 22 transition metals missed by 0.4 eV per atom on average, and a compound carries its elements' errors in proportion.", "A label such as O1 counts that element's sites, in the structure's order.", "The gap in r²SCAN is typically 20 to 30% too narrow, by our tests."], "caution": "Some of these results are doubtful; see the notes after them.", "structure": {"cell": {"a": 5.351, "b": 6.595, "c": 9.588, "beta": 83.1}, "sites": [["K", "2a", 0.4253, 0, 0.1278], ["Hf", "2a", 0.2295, 0.1198, 0.6607], ["C", "2a", 0.024, 0.1308, 0.9167], ["P", "2a", 0.215, 0.6223, 0.566], ["O", "2a", 0.0439, 0.1196, 0.488], ["O", "2a", -0.1047, 0.1424, 0.8083], ["O", "2a", -0.0674, 0.1203, 0.0402], ["O", "2a", 0.2388, 0.8097, 0.6571], ["O", "2a", 0.2471, 0.4347, 0.6554], ["O", "2a", 0.4157, 0.626, 0.438], ["O", "2a", 0.2732, 0.1293, 0.8763]], "relaxed_in": "r²SCAN", "before_relaxation": {"source": "a calculated one from the Materials Project", "space_group": "P2_1", "cell": {"a": 5.783, "b": 6.647, "c": 9.976, "beta": 90.92}, "sites": [["K", "2a", 0.2475, 0, 0.2179], ["Hf", "2a", 0.2776, 0.1745, 0.6534], ["C", "2a", 0.2213, 0.2177, 0.905], ["P", "2a", 0.2295, 0.6803, 0.5512], ["O", "2a", 0.021, 0.1805, 0.5063], ["O", "2a", 0.049, 0.1974, 0.8135], ["O", "2a", 0.1937, 0.2443, 0.0259], ["O", "2a", 0.2696, 0.867, 0.6409], ["O", "2a", 0.2709, 0.4917, 0.6379], ["O", "2a", 0.4008, 0.6866, 0.4334], ["O", "2a", 0.4276, 0.2068, 0.8443]]}}, "values": {"formation_energy_eV_per_atom": -2.553, "energy_above_hull_meV_per_atom": 35, "cohesive_energy_eV_per_atom": 6.02, "band_gap_eV": 5.58, "gap_is_direct": false, "least_direct_gap_eV": 5.6, "density_g_per_cm3": 3.68, "volume_Å3_per_atom": 15.27, "magnetic_order": "none", "formation_energy_with_spin_orbit_eV_per_atom": -2.552, "band_gap_with_spin_orbit_eV": 5.51, "least_direct_gap_with_spin_orbit_eV": 5.53, "dimensions_of_bonding": 3, "is_polar": true, "nearest_neighbours_Å": {"C–O": 1.23, "P–O": 1.53, "Hf–O": 2.02, "K–O": 2.77}, "neighbours": {"K": "8 O (6 at 2.77 to 2.97 and 2 at 3.54 to 3.64 Å) [3 more O at 3.84 to 3.88 Å]", "Hf": "6 O at 2.02 to 2.15 Å [HfO₆ octahedron, angles 62 to 104°]", "C": "3 O (1 at 1.23, 1 at 1.32 and 1 at 1.34 Å)", "P": "4 O (3 at 1.53 and 1 at 1.54 Å)", "O1 and O6": "1 P at 1.53 to 1.54 Å and 1 Hf at 2.02 to 2.03 Å (P–O–Hf 146 to 155°)", "O2": "1 C at 1.32 Å, 1 Hf at 2.15 Å (C–O–Hf 92°) and 1 K at 2.94 Å", "O3": "1 C at 1.23 Å and 2 K at 2.86 and 2.97 Å", "O4": "1 P at 1.53 Å, 1 Hf at 2.05 Å (P–O–Hf 145°) and 1 K at 3.54 Å", "O5": "1 P at 1.53 Å, 1 Hf at 2.08 Å (P–O–Hf 145°) and 1 K at 2.91 Å", "O7": "1 C at 1.34 Å, 1 Hf at 2.11 Å (C–O–Hf 93°) and 2 K at 2.77 and 2.93 Å"}, "shortest_distances_of_other_pairs_Å": {"K–C": 3.24, "K–P": 3.79, "K–Hf": 3.84}, "lowest_mixture_of_other_formulas": [{"formula": "KHf2(PO4)3", "space_group": "R-3c", "share_of_atoms": 0.545, "formation_energy_eV_per_atom": -3.001, "structure_is_by_analogy": true}, {"formula": "K2C2O5", "space_group": "P2_1", "share_of_atoms": 0.273, "formation_energy_eV_per_atom": -1.768, "structure_is_from": "our own calculations"}, {"formula": "CO2", "space_group": "Pa-3", "share_of_atoms": 0.091, "formation_energy_eV_per_atom": -1.365, "structure_is_from": "the Materials Project"}, {"formula": "HfO2", "space_group": "P2_1/c", "share_of_atoms": 0.091, "formation_energy_eV_per_atom": -3.802, "structure_is_from": "the Materials Project"}], "energy_above_that_mixture_meV_per_atom": 35}, "notes_on_the_results": {"notes": ["DFT reaches this structure both by itself and after a learned potential has taken the relaxation's first steps. No distortion of lower symmetry was looked for, except any that an order of spins or orbitals brings, so the crystal may be unstable against one.", "The crystal's relaxation moved far from the starting structure.", "Through its 6 O, Hf shares an edge with 1 C, and corners with 4 P. Through its 3 O, C shares an edge with 1 Hf. Through its 4 O, P shares corners with 4 Hf. That count leaves out K.", "The formation energy is relative to bcc K, hcp Hf, graphite, black P (measured enthalpies usually start from red P or else from white P, which lies higher) and O₂ molecules.", "No moments survive from a start with parallel spins.", "The band gap is indirect, from the zone-boundary point k = (0, 0, 0.5) to the zone-boundary point k = (0.5, 0.5, 0.5). The least direct gap lies at the zone-boundary point k = (0.5, 0.5, 0.5). Here k is in the reciprocal axes of the conventional cell."]}, "run_times": {"relaxation_and_ground_state": ["The learned potential PET-MAD, first guess at the structure, which DFT may not use (22 atoms): 16 s on 4 vCPUs (Intel Xeon).", "r²SCAN single point, 3 runs (22 atoms): from 23 s (24 k-points) to 79 s (24 k-points, spin-polarised) on 4 vCPUs (Intel Xeon), summing to 2.8 min.", "r²SCAN single point (22 atoms, 120 k-points): 26 s on 16 vCPUs (Intel Xeon).", "r²SCAN relaxation, 3 runs (22 atoms): from 10 s (24 k-points, 2 steps) to 42 s (18 k-points, 13 steps) on 16 vCPUs (Intel Xeon), summing to 85 s.", "r²SCAN single point with band energies, 3 runs (22 atoms, 30 k-points): from 7 s (bands at 20 k-points) to 24 s (bands at 78 k-points) on 16 vCPUs, summing to 43 s.", "r²SCAN single point with band energies, 2 runs (22 atoms, 30 k-points): 27 s (bands at 9 k-points) and 31 s (bands at 16 k-points) on 4 vCPUs (Intel Xeon).", "r²SCAN+SOC single point with band energies (22 atoms, 24 k-points, bands at 13 k-points): 43 s on 16 vCPUs (Intel Xeon).", "Together these used 69 vCPU-minutes."]}}